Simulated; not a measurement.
{"formula": "Y2MgIrO6", "space_group": "P2_1/c", "property": "band gap and magnetic moments under pressure", "method": {"name": "r²SCAN, from cells of slightly less and more volume with the shape and atoms relaxed, at 0 K", "program": "The DFT code (and the DFT code for the ground state's spin–orbit coupling)", "known_error": "In our tests of r²SCAN on nine mostly stiff crystals without moments, the gap's dE/d ln V was on average 1.0 eV from the measured one and its dE/dP 7 meV per GPa, though a soft crystal's error per GPa can be many times that, and those tests say nothing of a magnet's slopes."}, "notes": ["The remaining notes are on the crystal's structure and ground state.", "The ground state's two gaps alone don't show whether spin–orbit coupling has inverted the bands.", "The magnetic orders were compared without spin–orbit coupling, which is strong on Ir, and can change which is lowest.", "r²SCAN can choose the wrong magnetic order, or give one to a crystal that really has none."], "caution": "Some of these results are doubtful; see the notes after them.", "structure": {"cell": {"a": 5.299, "b": 5.675, "c": 9.278, "beta": 124.97}, "sites": [["Y", "4e", 0.2726, 0.0747, 0.7473], ["Mg", "2a", 0, 0, 0], ["Ir", "2d", 0.5, 0, 0.5], ["O", "4e", 0.1337, 0.0417, 0.2533], ["O", "4e", 0.2463, 0.6968, 0.0606], ["O", "4e", 0.3789, 0.1999, 0.0601]], "relaxed_in": "r²SCAN", "starting_structure": "a guess, made by putting other elements into another crystal's structure, and relaxing or resizing it with learned potentials"}, "values": {"gap_slope_with_pressure_meV_per_GPa": -3.9, "gap_slope_with_log_volume_eV": 0.7, "least_direct_gap_slope_with_log_volume_eV": 0.55, "log_moment_slope_with_log_volume": 0.26, "hydrostatic_bulk_modulus_GPa": 179}, "ground_state": {"method": "r²SCAN", "program": "The DFT code, and the DFT code for spin–orbit coupling, in r²SCAN's locally collinear form", "energy_above_hull_meV_per_atom": 31, "band_gap_eV": 0.31, "band_gap_with_spin_orbit_eV": 0.44, "magnetic_order": "antiferromagnetic"}, "notes_on_the_results": {"notes": ["With 1% less and more volume (steps of 0.01 in ln V), and the shape and atoms relaxed, in the same magnetic order, the pressure changes by +1.83 and −1.74 GPa, which is a bulk modulus of 179 GPa. Each 1% of volume changes a by 0.40%, b by 0.18% and c by 0.46%, and the angles too.", "The r²SCAN gap changes by −6 meV when squeezed and by +8 meV when stretched, so dE/d ln V is 0.70 eV and dE/dP is −3.9 meV per GPa.", "The least direct gap changes by −5 meV when squeezed and by +6 meV when stretched, so its dE/d ln V is 0.55 eV and its dE/dP is −3.1 meV per GPa.", "The integral of the spin density's size, which is 0.10 μB per atom, changes by −0.27% when squeezed and by +0.26% when stretched, so d ln m/d ln V is 0.26.", "A slope of under 1 eV in the volume is within the method's error, so even its sign is unsure.", "Spin–orbit coupling may invert the bands, and these values, which leave it out, could then be far off.", "The remaining notes are on the crystal's structure and ground state.", "Without a U, the gap in r²SCAN of a compound with moments on an open d shell can be several times too narrow.", "Spin–orbit coupling takes the ground state's largest spin moment from 0.46 to 0.14 μB.", "The two runs' gaps are 0.44 eV with the coupling and 0.33 eV without it. The gap with the coupling is given as it stands, so its difference from the ground state's own gap includes the change of PAW data. With the coupling, single spins ended up to 52° from their starting order and axis, so its changes include that.", "With spin–orbit coupling, Ir's spin density can point many ways within each atom, and r²SCAN has no unique form for that. The run with it takes the locally collinear form, which follows the spin's direction at each point. The gap and Ir's spin can depend strongly on that choice, and on the code. The projected form, which is the DFT code's default and takes only the spin along one axis, tends to give narrower gaps, and the multicollinear form wider ones. None is known to be the most accurate."]}, "run_times": {"this_property": ["r²SCAN relaxation in a fixed cell, 9 runs (40 atoms, 96 k-points, spin-polarised): from 43 s (1 step) to 2.9 min (5 steps) on 16 vCPUs (Intel Xeon), summing to 17 min.", "r²SCAN single point with band energies, 3 runs (40 atoms, 96 k-points, bands at 35 k-points, spin-polarised): 86 s to 1.9 min each on 16 vCPUs (Intel Xeon), summing to 5.1 min.", "Together these used 5.8 vCPU-hours."]}}